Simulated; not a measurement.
{"formula": "TiNbAlC", "space_group": "P6_3mc", "property": "plasma frequency and Fermi velocity", "method": {"name": "r²SCAN", "program": "The DFT code and BoltzTraP2 26.3.1", "known_error": "In our tests on 28 metals, its plasma frequencies missed the measured ones by 13% in the median and were mostly too high, most of all in the magnets Fe and FeSn, at 1.7 and 2.6 times the measured."}, "notes": ["BoltzTraP2 interpolated the bands from 364 irreducible k-points. The sums over the Fermi surface are at 300 K, without spin–orbit coupling. The plasma frequency is Drude's, unscreened. All electrons are taken to have one mean free path λ, which isn't calculated. Correlations that make electrons heavier are left out."], "structure": {"cell": {"a": 3.069, "c": 13.891}, "sites": [["Ti", "2b", "1/3", "2/3", 0], ["Nb", "2b", "1/3", "2/3", 0.3259], ["Al", "2b", "1/3", "2/3", 0.6628], ["C", "2a", 0, 0, 0.4185]], "relaxed_in": "r²SCAN", "starting_structure": "a calculated one from the Open Quantum Materials Database"}, "values": {"plasma_frequency_eV": 3.45, "rms_fermi_velocity_1e5_m_per_s": 4.56, "resistivity_times_mean_free_path_1e-16_ohm_m2": 19.7, "lowest_plasma_frequency_eV": 3.26, "highest_plasma_frequency_eV": 3.55, "resistivity_times_mean_free_path_along_best_axis_1e-16_ohm_m2": 19.3, "resistivity_times_mean_free_path_along_worst_axis_1e-16_ohm_m2": 20.0}, "ground_state": {"method": "r²SCAN", "program": "dft", "energy_above_hull_meV_per_atom": 0, "magnetic_order": "none"}, "notes_on_the_results": {"notes": ["The plasma frequency is 3.55 eV in the ab plane and 3.26 along c, with a root mean square of 3.45. On their own k-mesh, these sums have 0.31 states per eV and atom at the Fermi level.", "The resistivity times λ is 20.0 × 10⁻¹⁶ Ω m² in the ab plane and 19.3 along c, with a harmonic mean of 19.7."]}, "run_times": {"this_property": ["r²SCAN single point with band energies, 2 runs (8 atoms, 507 k-points): 12 s (bands at 81 k-points) and 12 s (bands at 144 k-points) on 4 vCPUs (AMD EPYC).", "r²SCAN single point with band energies, 3 runs (8 atoms, 507 k-points): from 7 s to 14 s (both of those: bands at 320 k-points) on 16 vCPUs (AMD EPYC), summing to 30 s.", "BoltzTraP2, band interpolation and Boltzmann transport, 3 runs (8 atoms, 6 bands): from 4 s (144 irreducible k-points) to 6 s (364 irreducible k-points) on 4 vCPUs (Intel Xeon), summing to 15 s.", "Together these used 11 vCPU-minutes."]}}